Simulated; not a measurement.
{"formula": "Lu2In", "space_group": "P6_3/mmc", "property": "Bader charges", "method": {"name": "r²SCAN, with Bader's analysis of the density", "program": "our DFT code", "known_error": "In our tests on over 100 crystals, our DFT code's and VASP's mean charges of an element differed by 0.01 e in the median, and by about 0.3 e at most, in perchlorates, where our DFT code's match a calculation with all the electrons."}, "notes": ["Sites are numbered by element in the order of the structure's list, and are given only where an element's atoms differ by 0.05 e or more.", "A Bader charge is not an oxidation state: in a salt it's usually smaller, and in an alloy it also counts how the atoms share the space.", "Our own script averages the atoms' charges, and gives any maximum of the density on a bond between two like atoms of a non-metal or metalloid to those atoms.", "Electrons between the atoms, as in an electride, count as an atom's unless the density has a maximum there."], "caution": "The crystal's structure or ground state is in some doubt; see the notes after the results.", "structure": {"cell": {"a": 5.237, "c": 6.556}, "sites": [["Lu", "2a", 0, 0, 0], ["Lu", "2c", "1/3", "2/3", 0.25], ["In", "2d", "1/3", "2/3", 0.75]], "relaxed_in": "r²SCAN", "starting_structure": "a calculated one from the Materials Project"}, "values": {"mean_charges_e": {"Lu": 1.08, "In": -2.17}, "charges_of_unlike_sites_e": {"Lu1": 0.99, "Lu2": 1.18}, "mean_basin_volumes_Å3": {"Lu": 19.8, "In": 38.2}}, "ground_state": {"method": "r²SCAN", "program": "our DFT code", "energy_above_hull_meV_per_atom": 0, "magnetic_order": "ferromagnetic", "kind_of_order_is_decided_in_this_method": false}, "notes_on_the_results": {"notes": ["The remaining notes are on the crystal's structure and ground state.", "The magnetic order is undecided, since the lowest states are too close to rank with confidence. DFT often gives a metal weak moments that the real one lacks, so this one's may not be real."]}, "run_times": {"this_property": ["Our DFT code, r²SCAN single point with Bader charges (6 atoms, 800 k-points, spin-polarised): 1.8 min on 4 vCPUs (AMD EPYC)."]}}